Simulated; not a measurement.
{"material": "amorphous SiO₂/largely crystalline HfO₂ with an oxide layer of Pa", "family": "dipole layers between amorphous silica and largely crystalline hafnia", "design": {"dopant": "Pa", "codopant": null, "share": 50}, "added_cations_1e14_per_cm2": {"Pa": 7.26}, "method": "Learned potentials made this structure. NEP89 quenched the two films, and PET-MAD relaxed them, and then, with every mass set to 25 u, melted the middle of the stack at 5000 K, held it at 3200 K for 4.5 ps, cooled it to 1400 K in 9 ps and then to 100 K, and relaxed it. r²SCAN at 500 eV (PAW, Γ point, dipole correction) then relaxed it for up to 12 steps, towards 0.12 eV/Å. Atoms tagged 0 stayed where the potentials put them, and those tagged 2 moved as one body. The undoped stacks' and crystalline oxides' values were calculated beforehand in the DFT code, with the same PAW files. A threshold shift is the vacuum step of a blank, which is the same stack with a layer of HfO₂, less this stack's.", "check_against_measurements": "This method missed its check: for six elements, differences between mean shifts were 0.32 V off, where 0.25 was allowed and predicting no change gives 0.44. That supports a large change's direction, and not its size. The other quantities are unchecked. No measured shift was compared for Pa.", "limits": "There is no silicon channel, gate metal or fixed charge, and the layer was put at the interface by hand. The potentials have no explicit long-range electrostatics. PET-MAD's energies favour large dipoles more than r²SCAN's do, so it probably exaggerates differences between layers. The slab's free faces can set its gap. The melt's height is fixed by an assumed volume for each oxide, which the added thickness mostly repeats.", "note": "This is one small glass. Its step scatters from glass to glass by 0.6 to 1.2 V, depending on the layer, so only the mean of many is a prediction. A state's shares are as the DFT code divides it among the atoms, and another division would give other shares.", "zero_of_the_shifts": "The blank only adds HfO₂ to HfO₂, which should shift nothing, yet its vacuum step lies 0.26 ± 0.05 V from that of the stack with no layer, for an unknown cause. So the zero of these shifts is unsure by about that much, and those from the blank were mostly more negative than the measured ones.", "threshold_shift_of_all_cells_V": {"mean": -0.263, "standard_error": 0.056, "cells": 127, "mean_from_the_stack_with_no_layer": 0.001}, "r2SCAN": {"vacuum_step_hafnia_less_silica_eV": -1.255, "slab_gap_eV": 2.893, "highest_filled_state_shares": {"Si": 0.0, "O": 0.95, "Hf": 0.05, "Pa": 0.0}, "lowest_empty_state_shares": {"Si": 0.0, "O": 0.14, "Hf": 0.0, "Pa": 0.85}, "threshold_shift_V": -0.524, "largest_force_left_eV_per_angstrom": 0.294, "dopants": {"Pa": {"effective_coordination_number": 5.6, "oxygen_bond_angstrom": 2.177, "share_of_its_oxygens_on_Si": 0.31, "share_of_its_oxygens_on_Hf": 0.61}}, "Si_O_Si_bridges": 38, "oxygens_on_one_Si": 20, "O_O_bonds": 0}, "structure_from_the_learned_potentials": {"cell_angstrom": [10.5, 10.5, 30.0], "elements": "Si O O Si O O O O O O O O O O Si O O O O Si O Si O Si O O O Si O O Si O Si Si O O O O O Si O O Si Si Si Si Si O O O O O O Si Si O O O Si Si Si Si O O O O O O Si Si O O O O O Hf O O Hf Hf O O O Hf Hf O Hf O Hf O O Hf O O O O O O O O O O Hf Hf O Hf O Hf Hf Hf O O Hf O O O O O O O O Hf O O O O O O Hf O O Hf O Hf Hf O Hf O Hf Hf Hf O O O Pa Pa O O O O O O O O Pa O O O O Pa O O Pa O O O O Pa O Pa Pa O", "tags": "0110000011001011011111110101001001100110111010111110011011000011000001101222211212122212221112222212212111211111211122111211212112221111222121221111111111111111111111111111", "positions_angstrom": [[5.218, 5.362, 8.026], [1.515, 5.908, 10.927], [6.351, 2.426, 10.376], [4.324, 3.213, 6.137], [1.137, 1.319, 5.953], [6.629, 0.207, 6.155], [0.399, 10.289, 8.107], [4.559, 6.758, 7.467], [2.893, 3.941, 10.149], [8.038, 3.004, 15.667], [2.836, 3.386, 5.495], [2.194, 7.564, 6.683], [0.727, 8.19, 10.057], [7.838, 1.337, 8.272], [1.7, 3.084, 9.416], [9.56, 6.08, 10.043], [4.456, 1.588, 6.266], [8.998, 9.375, 9.676], [6.508, 6.852, 11.815], [8.413, 10.345, 10.829], [5.629, 5.644, 9.546], [4.584, 9.588, 9.418], [10.27, 7.138, 12.346], [10.157, 6.929, 13.95], [0.028, 6.51, 5.534], [10.469, 8.429, 14.538], [10.154, 7.907, 7.688], [0.248, 6.846, 10.858], [5.563, 3.87, 5.261], [4.366, 4.037, 7.56], [2.463, 0.713, 11.153], [4.326, 9.26, 6.314], [7.028, 4.199, 5.963], [9.542, 4.743, 9.126], [8.666, 6.436, 14.249], [3.38, 8.829, 8.679], [7.637, 2.713, 6.171], [5.368, 8.298, 10.016], [3.867, 0.024, 10.545], [1.472, 2.885, 6.231], [3.989, 6.255, 11.32], [7.229, 0.432, 16.618], [5.996, 0.947, 17.489], [0.607, 7.782, 6.365], [2.835, 5.112, 11.324], [0.201, 0.11, 6.486], [8.055, 10.277, 13.636], [0.697, 7.995, 17.205], [1.557, 10.233, 12.021], [8.267, 3.79, 9.356], [1.359, 5.434, 18.903], [1.792, 2.91, 7.823], [9.182, 0.542, 6.174], [5.38, 6.796, 10.678], [7.789, 2.274, 9.62], [9.522, 5.233, 7.584], [8.792, 1.418, 10.586], [1.691, 1.575, 10.032], [10.381, 8.952, 8.92], [7.81, 1.194, 6.671], [5.103, 0.162, 6.707], [3.623, 8.076, 7.253], [0.291, 3.834, 9.607], [8.985, 9.946, 12.31], [5.194, 0.178, 8.315], [0.514, 9.245, 5.65], [6.644, 5.122, 7.258], [0.252, 3.848, 5.758], [9.777, 5.136, 5.997], [3.957, 3.67, 19.718], [2.735, 4.44, 12.778], [8.309, 4.967, 5.275], [4.755, 2.39, 20.221], [5.44, 8.52, 22.914], [5.441, 5.801, 22.73], [1.943, 7.055, 24.312], [1.942, 5.802, 22.73], [5.275, 7.598, 19.032], [7.183, 3.562, 19.35], [5.438, 1.8, 24.303], [0.522, 2.761, 17.147], [3.688, 0.507, 24.668], [7.178, 7.256, 20.64], [7.189, 9.638, 23.2], [0.19, 4.393, 23.218], [1.937, 3.275, 22.921], [3.758, 9.049, 19.165], [7.187, 2.947, 24.738], [8.937, 1.8, 24.306], [8.94, 3.278, 22.925], [7.099, 4.722, 21.074], [6.858, 6.948, 13.738], [10.457, 9.836, 20.889], [7.189, 8.202, 24.734], [1.933, 0.552, 22.717], [8.944, 5.806, 22.736], [8.937, 0.553, 22.717], [1.942, 8.522, 22.914], [3.428, 6.184, 16.653], [0.188, 2.947, 24.739], [5.438, 0.549, 22.716], [7.154, 1.105, 13.398], [3.69, 4.39, 23.21], [2.793, 2.791, 13.835], [0.118, 1.973, 20.309], [5.435, 6.223, 20.676], [3.692, 8.204, 24.733], [1.932, 6.295, 20.683], [5.647, 0.739, 20.737], [1.908, 7.119, 15.893], [8.799, 4.801, 19.143], [2.776, 3.124, 18.756], [5.441, 7.054, 24.313], [3.747, 7.142, 21.058], [5.174, 4.712, 19.221], [6.926, 8.094, 17.199], [7.187, 0.505, 24.673], [3.693, 5.758, 24.685], [4.068, 9.949, 20.904], [4.917, 2.535, 13.836], [8.739, 2.33, 18.552], [3.691, 9.638, 23.196], [7.331, 2.029, 20.65], [0.594, 0.277, 16.419], [7.191, 5.759, 24.69], [2.871, 0.632, 14.918], [8.941, 8.525, 22.922], [9.017, 7.552, 19.001], [9.014, 0.807, 20.513], [5.44, 3.274, 22.918], [0.198, 5.759, 24.693], [1.937, 1.8, 24.305], [7.258, 9.934, 20.975], [5.298, 6.885, 17.003], [7.318, 8.63, 19.005], [0.185, 7.247, 20.845], [0.192, 9.64, 23.198], [0.185, 0.505, 24.673], [8.943, 7.057, 24.318], [8.956, 6.189, 20.624], [7.19, 4.392, 23.215], [3.397, 4.55, 20.979], [3.688, 2.948, 24.734], [0.195, 8.203, 24.732], [0.273, 8.88, 18.994], [0.376, 3.666, 19.194], [2.617, 8.542, 14.68], [6.206, 5.007, 14.068], [3.162, 3.16, 15.805], [4.736, 10.079, 13.13], [4.089, 8.817, 17.026], [9.176, 0.313, 14.689], [7.163, 9.01, 14.038], [6.13, 2.527, 17.844], [4.541, 9.539, 15.067], [0.183, 4.702, 21.114], [0.797, 6.027, 14.67], [0.975, 1.902, 13.932], [6.786, 10.29, 10.948], [9.17, 1.514, 16.575], [6.281, 5.14, 16.821], [5.756, 10.432, 18.777], [5.56, 1.263, 12.008], [5.32, 7.434, 15.004], [8.857, 10.17, 18.768], [3.242, 1.774, 12.103], [4.681, 0.924, 16.563], [0.904, 10.295, 14.144], [2.186, 7.925, 19.347], [2.459, 1.578, 17.008], [5.974, 3.622, 15.468], [2.43, 0.027, 18.475]]}, "structure_after_r2SCAN": {"cell_angstrom": [10.5, 10.5, 30.0], "elements": "Si O O Si O O O O O O O O O O Si O O O O Si O Si O Si O O O Si O O Si O Si Si O O O O O Si O O Si Si Si Si Si O O O O O O Si Si O O O Si Si Si Si O O O O O O Si Si O O O O O Hf O O Hf Hf O O O Hf Hf O Hf O Hf O O Hf O O O O O O O O O O Hf Hf O Hf O Hf Hf Hf O O Hf O O O O O O O O Hf O O O O O O Hf O O Hf O Hf Hf O Hf O Hf Hf Hf O O O Pa Pa O O O O O O O O Pa O O O O Pa O O Pa O O O O Pa O Pa Pa O", "tags": "0110000011001011011111110101001001100110111010111110011011000011000001101222211212122212221112222212212111211111211122111211212112221111222121221111111111111111111111111111", "positions_angstrom": [[5.218, 5.362, 8.026], [1.396, 5.906, 11.221], [6.393, 2.388, 10.387], [4.324, 3.213, 6.137], [1.137, 1.319, 5.953], [6.629, 0.207, 6.155], [0.399, 10.289, 8.107], [4.559, 6.758, 7.467], [2.855, 4.137, 10.086], [8.639, 3.073, 15.772], [2.836, 3.386, 5.495], [2.194, 7.564, 6.683], [0.747, 8.146, 10.026], [7.838, 1.337, 8.272], [1.718, 3.17, 9.407], [9.536, 6.091, 10.049], [4.456, 1.588, 6.266], [9.077, 9.419, 9.788], [6.442, 6.949, 11.857], [8.57, 10.441, 10.933], [5.632, 5.68, 9.553], [4.587, 9.603, 9.4], [10.074, 7.295, 12.316], [10.25, 7.089, 13.926], [0.028, 6.51, 5.534], [10.73, 8.563, 14.474], [10.154, 7.907, 7.688], [0.188, 6.875, 10.893], [5.563, 3.87, 5.261], [4.366, 4.037, 7.56], [2.606, 0.807, 11.167], [4.326, 9.26, 6.314], [7.028, 4.199, 5.963], [9.528, 4.761, 9.126], [8.791, 6.694, 14.443], [3.38, 8.829, 8.679], [7.637, 2.713, 6.171], [5.458, 8.37, 9.969], [3.967, 0.062, 10.559], [1.472, 2.885, 6.231], [3.903, 6.457, 11.188], [7.375, 0.552, 16.542], [6.229, 1.148, 17.496], [0.607, 7.782, 6.365], [2.836, 5.237, 11.327], [0.201, 0.11, 6.486], [8.241, 10.475, 13.757], [0.846, 8.097, 17.2], [1.717, 10.302, 12.026], [8.246, 3.81, 9.336], [1.742, 5.507, 19.011], [1.792, 2.91, 7.823], [9.182, 0.542, 6.174], [5.383, 6.874, 10.653], [7.824, 2.284, 9.6], [9.522, 5.233, 7.584], [8.887, 1.496, 10.557], [1.813, 1.689, 10.082], [10.381, 8.952, 8.92], [7.81, 1.194, 6.671], [5.103, 0.162, 6.707], [3.623, 8.076, 7.253], [0.279, 3.856, 9.604], [9.208, 10.208, 12.428], [5.194, 0.178, 8.315], [0.514, 9.245, 5.65], [6.644, 5.122, 7.258], [0.252, 3.848, 5.758], [9.777, 5.136, 5.997], [4.28, 3.947, 19.668], [2.988, 4.518, 12.755], [8.309, 4.967, 5.275], [5.303, 2.777, 20.112], [5.698, 8.821, 22.939], [5.699, 6.102, 22.754], [2.201, 7.357, 24.336], [2.2, 6.103, 22.754], [5.525, 7.789, 19.028], [7.42, 3.691, 19.47], [5.696, 2.101, 24.328], [0.709, 2.744, 17.407], [3.946, 0.808, 24.692], [7.406, 7.509, 20.633], [7.447, 9.939, 23.224], [0.448, 4.694, 23.242], [2.195, 3.576, 22.946], [4.006, 9.186, 19.256], [7.444, 3.249, 24.762], [9.195, 2.101, 24.33], [9.198, 3.58, 22.949], [7.3, 4.987, 21.087], [7.002, 7.084, 13.743], [10.692, 10.097, 20.858], [7.447, 8.503, 24.758], [2.191, 0.853, 22.741], [9.202, 6.108, 22.76], [9.194, 0.854, 22.741], [2.2, 8.823, 22.938], [3.518, 6.477, 16.699], [0.446, 3.248, 24.763], [5.696, 0.85, 22.74], [7.295, 1.306, 13.569], [3.948, 4.691, 23.234], [2.984, 2.907, 13.873], [0.366, 2.3, 20.634], [5.667, 6.458, 20.678], [3.949, 8.505, 24.757], [2.181, 6.534, 20.696], [5.927, 0.978, 20.766], [1.991, 7.283, 15.821], [9.048, 4.977, 19.217], [3.09, 3.225, 18.843], [5.699, 7.355, 24.337], [3.998, 7.476, 21.014], [5.412, 5.049, 19.07], [7.159, 8.072, 17.194], [7.444, 0.807, 24.697], [3.951, 6.06, 24.709], [4.317, 10.244, 20.917], [5.079, 2.693, 13.861], [9.054, 2.444, 18.831], [3.949, 9.94, 23.22], [7.61, 2.27, 20.85], [0.822, 0.42, 16.452], [7.449, 6.06, 24.714], [3.061, 0.795, 14.973], [9.199, 8.826, 22.946], [9.249, 7.774, 19.012], [9.283, 1.063, 20.541], [5.698, 3.576, 22.943], [0.456, 6.061, 24.718], [2.194, 2.101, 24.329], [7.515, 10.204, 20.989], [5.449, 6.901, 17.021], [7.523, 8.791, 18.933], [0.435, 7.523, 20.788], [0.45, 9.942, 23.222], [0.443, 0.807, 24.698], [9.201, 7.358, 24.343], [9.186, 6.436, 20.633], [7.448, 4.694, 23.24], [3.794, 4.827, 20.977], [3.946, 3.249, 24.758], [0.453, 8.504, 24.756], [0.522, 9.046, 18.996], [0.593, 3.842, 19.321], [2.84, 8.753, 14.775], [6.77, 4.99, 13.86], [3.015, 3.309, 15.842], [4.905, 10.194, 13.198], [4.457, 9.025, 17.071], [9.392, 0.423, 14.821], [7.346, 9.171, 14.05], [6.609, 2.697, 17.783], [4.772, 9.678, 15.156], [0.432, 5.019, 21.151], [0.938, 6.158, 14.534], [1.161, 1.996, 13.781], [6.962, 10.354, 11.165], [9.427, 1.45, 16.839], [6.296, 5.157, 16.48], [6.044, 10.651, 18.8], [5.675, 1.321, 12.074], [5.504, 7.513, 15.016], [9.136, 10.381, 18.673], [3.43, 1.84, 12.116], [4.873, 1.181, 16.64], [1.092, 10.47, 14.125], [2.407, 8.08, 19.292], [2.668, 1.714, 17.074], [6.652, 3.576, 15.221], [2.645, 0.119, 18.519]]}, "run_times": ["melt and quench of 2 cells with the learned potential PET-MAD, 64 runs (172 atoms): 2,159 to 5,336 s each on 4 vCPUs (AMD EPYC, Intel Xeon).", "r²SCAN relaxation, 128 runs (172 atoms): 265 to 5,356 s each on 16 vCPUs (AMD EPYC, Intel Xeon).", "HSE06 single point, 4 runs (172 atoms): 489 to 1,378 s each on 16 vCPUs (AMD EPYC, Intel Xeon)."]}